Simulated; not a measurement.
{"formula": "Hf5FeSb2", "space_group": "I4/mcm", "property": "plasma frequency and Fermi velocity", "method": {"name": "r²SCAN", "program": "The DFT code and BoltzTraP2 26.3.1", "known_error": "In our tests on 28 metals, its plasma frequencies missed the measured ones by 13% in the median and were mostly too high, most of all in the magnets Fe and FeSn, at 1.7 and 2.6 times the measured."}, "notes": ["BoltzTraP2 interpolated the bands from 430 irreducible k-points. The sums over the Fermi surface are at 300 K, without spin–orbit coupling. The plasma frequency is Drude's, unscreened. All electrons are taken to have one mean free path λ, which isn't calculated. Correlations that make electrons heavier are left out.", "These are the figures of the magnetic order that is given, and can change much with that order.", "The remaining notes are on the crystal's structure and ground state.", "r²SCAN puts the magnetic metals Cr, Fe and Co too low in energy beside many of their compounds, so one that has been made can seem unstable, most of all where that element is among its competing phases.", "r²SCAN can give a metal moments that are too large, or that the real one lacks, and can choose the wrong order."], "structure": {"cell": {"a": 10.916, "c": 5.505}, "sites": [["Hf", "4b", 0, 0.5, 0.25], ["Hf", "16k", 0.073, 0.2063, 0], ["Fe", "4a", 0, 0, 0.25], ["Sb", "8h", 0.164, 0.664, 0]], "relaxed_in": "r²SCAN", "starting_structure": "a calculated one from the Materials Project"}, "values": {"plasma_frequency_eV": 2.64, "rms_fermi_velocity_1e5_m_per_s": 2.7, "resistivity_times_mean_free_path_1e-16_ohm_m2": 20.9, "lowest_plasma_frequency_eV": 2.06, "highest_plasma_frequency_eV": 3.53, "resistivity_times_mean_free_path_along_best_axis_1e-16_ohm_m2": 12.4, "resistivity_times_mean_free_path_along_worst_axis_1e-16_ohm_m2": 31.8, "spin_polarisation_of_current_percent": -18}, "ground_state": {"method": "r²SCAN", "program": "dft", "energy_above_hull_meV_per_atom": 18, "magnetic_order": "ferromagnetic"}, "notes_on_the_results": {"notes": ["The plasma frequency is 2.06 eV in the ab plane and 3.53 along c, with a root mean square of 2.64.", "The resistivity times λ is 31.8 × 10⁻¹⁶ Ω m² in the ab plane and 12.4 along c, with a harmonic mean of 20.9.", "The mean plasma frequency is 1.70 eV for the majority spin and 2.03 eV for the minority spin, which add in squares. In these sums the two spins have 0.42 and 0.33 states per eV and atom, with root-mean-square velocities of 2.32 and 3.12 × 10⁵ m/s. With one relaxation time, the current's spin polarisation is 18%, in favour of the minority spin."]}, "run_times": {"this_property": ["r²SCAN single point with band energies, 7 runs (16 atoms, 320 k-points, spin-polarised): from 57 s (bands at 78 k-points) to 4.2 min (bands at 320 k-points) on 16 vCPUs, summing to 15 min.", "BoltzTraP2, band interpolation and Boltzmann transport, 4 runs (16 atoms, 17 bands): from 5 s (42 irreducible k-points) to 7 s (210 irreducible k-points) on 4 vCPUs (AMD EPYC), summing to 24 s.", "Together these used 4.1 vCPU-hours."]}}